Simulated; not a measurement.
{"formula": "Ta6Fe5Ni", "space_group": "Immm", "property": "Bader charges", "method": {"name": "r²SCAN, with Bader's analysis of the density", "program": "our DFT code", "known_error": "In our tests on over 100 crystals, our DFT code's and VASP's mean charges of an element differed by 0.01 e in the median, and by about 0.3 e at most, in perchlorates, where our DFT code's match a calculation with all the electrons."}, "notes": ["A Bader charge is not an oxidation state: in a salt it's usually smaller, and in an alloy it also counts how the atoms share the space.", "Our own script averages the atoms' charges, and gives any maximum of the density on a bond between two like atoms of a non-metal or metalloid to those atoms.", "Electrons between the atoms, as in an electride, count as an atom's unless the density has a maximum there.", "The values leave out spin–orbit coupling.", "The remaining notes are on the crystal's structure and ground state.", "r²SCAN puts the magnetic metals Cr, Fe and Co too low in energy beside many of their compounds, so one that has been made can seem unstable, most of all where that element is among its competing phases.", "r²SCAN can give a metal moments that are too large, or that the real one lacks, and can choose the wrong order."], "values": {"mean_charges_e": {"Ta": 0.84, "Fe": -0.82, "Ni": -0.97}, "mean_basin_volumes_Å3": {"Ta": 14.7, "Fe": 14.0, "Ni": 14.1}}, "structure": {"cell": {"a": 4.335, "b": 6.128, "c": 13.001}, "sites": [["Ta", "4g", 0, 0.2479, 0], ["Ta", "8l", 0, 0.2506, 0.3325], ["Fe", "2b", 0, 0.5, 0.5], ["Fe", "4i", 0, 0, 0.1663], ["Fe", "4j", 0.5, 0, 0.3358], ["Ni", "2c", 0.5, 0.5, 0]], "relaxed_in": "r²SCAN", "starting_structure": "a calculated one from the Alexandria database"}, "ground_state": {"method": "r²SCAN", "program": "our DFT code", "energy_above_hull_meV_per_atom": 86, "magnetic_order": "ferrimagnetic"}, "run_times": {"this_property": ["Our DFT code, r²SCAN single point with Bader charges (12 atoms, 576 k-points, spin-polarised): 36 s on 16 vCPUs (AMD EPYC)."]}}